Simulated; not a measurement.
{"formula": "SrNi(SeO4)2", "space_group": "R-3", "property": "surface energy and band edges", "of": {"face": "(1 0 -1 4)", "termination": "O, with O at 0.50 Å and O at 0.72 Å beneath it as cut"}, "method": {"name": "r²SCAN+U (U = 2.4 eV on Ni) on a slab, with HSE06 for the band edges that are marked so", "program": "dft", "known_error": "Magnets with a gap are untested, and on ten faces of other crystals ionisation energies were on average 0.8 eV too low in r²SCAN and 0.4 eV off in HSE06, and up to 1.7 and 1.1 too low. No slab in those tests had a U."}, "notes": ["The slab was started in the crystal's magnetic order, and no other was tried at the face.", "The band edges are the crystal's own, and leave out the face's states in the gap.", "The moments are sizes, for each element's outermost atoms, however deep those lie. Each is within a sphere whose radius is about 0.4 of its atom's shortest bond, so a change in that bond at the face changes the value by that alone.", "The cut breaks 8.8 Sr–O (2.86 to 2.92 Å) and 4.4 Ni–O (2.07 Å) bonds per nm², for the two new faces together.", "With a U, the d or f electrons at a face may have several states, and no other was sought.", "The slab is bare and stoichiometric. A learned potential (PET-OMat) chose its cut and starting positions, from which r²SCAN+U relaxed it, with its middle held. A reconstruction may have been missed.", "The remaining notes are on the crystal's structure and ground state.", "In our tests on oxides of divalent Mn or Ni, the gap in r²SCAN with a U was mostly too narrow, by up to 1.8 eV.", "r²SCAN+U can choose the wrong magnetic order, or give one to a crystal that really has none."], "caution": "The crystal's structure or ground state is in some doubt; see the notes after the results.", "values": {"surface_energy_J_per_m2": 0.34, "ionisation_energy_eV": 8.0, "electron_affinity_eV": 4.14, "ionisation_energy_hse06_eV": 8.78, "electron_affinity_hse06_eV": 3.72, "gap_at_face_eV": 3.71, "filled_surface_states_above_valence_top_eV": 0.15, "tensile_surface_stress_averaged_over_directions_N_per_m": 0.8, "outer_atoms_move_out_from_slab_middle_A": {"O": -0.1}, "moment_within_spheres_of_topmost_atoms_μB": {"Ni": 1.7}, "their_moment_within_spheres_in_the_crystal_μB": {"Ni": 1.73}}, "structure": {"cell": {"a": 4.925, "c": 21.7}, "sites": [["Sr", "3a", 0, 0, 0], ["Ni", "3b", 0, 0, 0.5], ["Se", "6c", 0, 0, 0.244], ["O", "6c", 0, 0, 0.32], ["O", "18f", 0.0028, 0.3239, 0.2234]], "relaxed_in": "r²SCAN+U (U = 2.4 eV on Ni)", "starting_structure": "a calculated one from the Alexandria database", "slab": {"atoms": 72, "thickness_A": 20.1, "surface_cell": {"a": 4.93, "b": 9.2, "gamma": 90.0}}}, "ground_state": {"method": "r²SCAN+U", "program": "dft", "energy_above_hull_meV_per_atom": 48, "magnetic_order": "ferromagnetic", "kind_of_order_is_decided_in_this_method": false}, "notes_on_the_results": {"notes": ["The remaining notes are on the crystal's structure and ground state.", "The magnetic order is undecided, since the lowest states are too close to rank with confidence.", "The gap depends on the order: in r²SCAN+U and on the same k-points, another state, with opposed spins and no net moment, has a gap that is 0.06 eV wider."]}, "run_times": {"this_property": ["The learned potential PET-OMat, first guess at the structure, which DFT may not use (12 atoms): 7 s on 4 vCPUs (AMD EPYC).", "The learned potential PET-OMat, screening and relaxations of candidate slabs, 3 runs (at most 96 atoms): from 2.1 min (1 face) to 9.1 min (15 faces) on 16 vCPUs (AMD EPYC), summing to 14 min.", "r²SCAN+U relaxation in a fixed cell, 7 runs (spin-polarised, cell with vacuum): from 51 s (48 atoms, 8 k-points, 5 steps) to 3.9 min (132 atoms, 4 k-points, 8 steps) on 16 vCPUs (AMD EPYC), summing to 12 min.", "r²SCAN+U single point, 12 runs (spin-polarised): from 12 s (24 atoms, 60 k-points) to 3.3 min (132 atoms, 6 k-points, cell with vacuum) on 16 vCPUs (AMD EPYC), summing to 12 min.", "r²SCAN+U single point (12 atoms, 120 k-points, spin-polarised): 22 s on 4 vCPUs (AMD EPYC).", "r²SCAN+U single point with band energies, 3 runs (spin-polarised, cell with vacuum): from 2.6 min (72 atoms, 15 k-points, bands at 29 k-points) to 11 min (132 atoms, 6 k-points, bands at 17 k-points) on 16 vCPUs (AMD EPYC), summing to 16 min.", "r²SCAN+U single point with band energies, 2 runs (12 atoms, bands at 1 k-point, spin-polarised): 9 s (32 k-points) and 10 s (49 k-points) on 4 vCPUs (AMD EPYC).", "HSE06 single point, 4 runs (spin-polarised): from 16 s (12 atoms, 32 k-points) to 5.4 min (84 atoms, 2 k-points, cell with vacuum) on 16 vCPUs (AMD EPYC), summing to 12 min.", "Together these used 18 vCPU-hours.", "These runs were for 4 cuts of its faces together."]}}